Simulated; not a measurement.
{"subject": "A step of wet etching: the Si–N bond of Si(OH)₃–N(SiH₃)₂, attacked in water by H₃O⁺ (hydrolysis), with 3 further water molecules", "context": "The cluster is a free molecule that stands for one site of silicon nitride, with no lattice to hold it. The etchant is met in acid baths. Clusters and etchants are crossed systematically, so this needn't be a workable etch, and one step's rate isn't a film's etch rate.", "cluster_smiles": "O[Si:1](O)(O)[N:2]([SiH3])[SiH3]", "etchant_smiles": "[OH3+:3]", "numbered_atoms": "1 is the centre, 2 leaves it, and 3 or an atom like it attacks. Protons on N, O, S and halogens are free to move, so the names are of the starting forms.", "total_charge": 1, "method": {"search": "A learned potential (OrbMol-v2), with a correction for the solvent that we fitted to DFT, searched at random for the complexes, intermediates and saddles, with protons passing directly or by way of the other molecules. It kept only paths on which the named etchant breaks the named bond, though a water may bind the centre too, and which leave the cluster's other bonds whole. So an attack by another of the molecules, on another bond or on a capping group may be faster. Most of that search ran on a quicker network that we taught to copy the potential, which then refined the lowest. All structures are closed shells, so no path by way of radicals, or of the solid's own electrons and holes, was searched.", "structures_and_vibrations": "B3LYP-D4 in PySCF, in a C-PCM continuum of water with SMD's radii (but at least 2 Å for metals), then converged the lowest candidates, followed each saddle downhill to both its ends by relaxations in short steps, and gave the vibrations, by differences of its forces. Its basis is def2-SVP on H to F, and def2-TZVP on heavier atoms without the main groups' f functions, with diffuse functions on N, chalcogens and halogens. Every structure, vibration and energy here is from DFT or beyond. ", "energies": "Final energies are single points by PySCF, in the def2-TZVPD basis with density fitting, in SMD's continuum of water at 25 °C, with SMD18's radii for Br and I and at least 2 Å for each metal. Elements past Kr have def2's scalar-relativistic core potentials, and there is no other relativity, no spin–orbit coupling and no counterpoise correction. The second continuum is C-PCM, with 1.2 times the van der Waals radii (1.32 Å for H, and at least 2.4 Å for metals) and no surface tensions. The values in a vacuum are on the same structures. There most ions with two or more negative charges don't bind their last electrons, which only the basis holds in. CCSD(T) is a composite estimate of its basis limit in a vacuum, with ωB97M-V's solvation energy added: Hartree–Fock in quadruple zeta, MP2's correlation extrapolated from triple and quadruple zeta (both by PySCF), and Psi4's DLPNO-CCSD(T) less its local MP2 in triple zeta, with its normal cut-offs, but for a tight one on pairs and looser ones on triples. The bases are jun-cc-pV(n+d)Z for H, B to F and Al to Cl, cc-pwCVnZ for the d block, and aug-cc-pwCVnZ less its highest diffuse shell for the heavier p block, with core potentials from Cu on. The d block's outer cores and the heavier p block's d shells are correlated, and other cores are frozen. On 14 small reactions of ours, the local approximation was 0.014 eV (0.6% of their mean size) from canonical CCSD(T) on average, and at most 0.04 eV (3%), and bound every complex a little too weakly.", "charges_and_bond_orders": "Charges, Wiberg's bond orders (both in intrinsic atomic orbitals) and frontier levels are ωB97M-V's in SMD. Atoms are numbered by their lines in that point's own structure, and angles are in degrees.", "free_energies": "A free energy adds to each method's energy the zero-point and thermal terms of a rigid rotor and harmonic oscillator, with Grimme's free-rotor entropy for soft modes, at 1 mol/L. Each state is the lowest arrangement that was found for it, with no symmetry number or entropy of conformers, so values are for one bond. Changes of conformer and of hydrogen bonds, the moves of protons away from an intermediate's centre or within the reactants' and products' complexes, and a metal's uptake of water are all taken to be fast.", "barriers_and_rates": "The barrier is the largest rise in free energy along the path, from the separate reactants, their complex, or any intermediate that is reached before that rise's top. B3LYP-D4, with estimated thermal terms, judges which minima off the path are so reached. But where such a minimum seemed deep enough to raise the barrier, and its way in lay within about 30 kJ/mol of that top, ωB97M-V at 25 °C settles it for all methods. Every method's barrier is along the path that is lowest by ωB97M-V, which needn't be its own lowest. Rates are Eyring's, with no tunnelling or recrossing. The continuum is that of pure water at 25 °C at every temperature, which is a rough stand-in for a hot or concentrated bath, and its own entropy is counted in the energy. Bringing molecules together costs a gas's entropy here, so a barrier from the separate reactants probably grows too fast with temperature, by roughly 15 kJ/mol in 100 K, and these rates give no reliable activation energy."}, "known_errors": "These calculations missed their check against measurements, in every method. On 31 measured rates of molecules in water, ωB97M-V's barriers are 13 kJ/mol (17%) off on average, which is over a hundredfold in rate. It orders 49 of 53 clearly different pairs of molecules' rates rightly, but its differences are about as far off as the measured ones are large. Against 19 etch rates of Si, Ge and their compounds, each taken as one site's barrier, it's 27 kJ/mol (30%) off, and orders only 16 of 21 clear pairs rightly, so it doesn't predict selectivities. Its 22 activation energies are 30 kJ/mol (51%) too low on average. No molecule tested an oxidation, fluoride's attack on Si, or any bond of Si or Ge but Si–O, and nothing tested HfO₂, ZrO₂, a low-k film or any III–V compound but AlN. For Si–N bonds, ωB97M-V's barriers are 38 kJ/mol (40%) too low on average against six etch rates of silicon nitride, and they wrongly make it faster than silica in dilute HF. Water's own path also runs in such a bath, so a barrier above water's doesn't mean that this etchant slows the step. In our own tests, three new searches in place of the one, with an earlier and less thorough way of following them up, moved 102 barriers by 4 kJ/mol (6%) on average, 13 of them by over 10, and by at most 26. Converging and vibrating the structures again in a triple-zeta basis on every atom moved 21 smaller cases' barriers by 1.2 kJ/mol (1.4%) on average, and by at most 4. The forces leave out the grid's response. Adding it, on a finer grid, moved 34 structures' free energies by 0.3 kJ/mol on average (0.4% of a typical barrier), and by at most 3.", "separate_reactants": {"about": "The zero of every level is the cluster alone at 1 mol/L, and the etchant together with its waters at 1 mol/L, each in the continuum.", "cluster": {"centre": "Si2", "centre's_charge": 1.9, "centre's_neighbours": [{"atoms": "Si2–N5", "group": "N(Si)(Si), which leaves", "length_ang": 1.715, "bond_order": 0.74, "charge": -1.35, "hydrogen_bonds_accepted": 0}, {"atoms": "Si2–O1", "group": "OH", "length_ang": 1.641, "bond_order": 0.75, "charge": -0.9, "hydrogen_bonds_accepted": 0, "angle_from_the_leaving_atom": 103}, {"atoms": "Si2–O3", "group": "OH", "length_ang": 1.64, "bond_order": 0.75, "charge": -0.91, "hydrogen_bonds_accepted": 0, "angle_from_the_leaving_atom": 114}, {"atoms": "Si2–O4", "group": "OH", "length_ang": 1.64, "bond_order": 0.75, "charge": -0.91, "hydrogen_bonds_accepted": 0, "angle_from_the_leaving_atom": 114}], "highest_filled_eV": -9.952, "lowest_empty_eV": 0.668}, "etchant_with_its_waters": {"molecules": "H₃O⁺ + 3 H₂O", "highest_filled_eV": -12.24, "imaginary_modes_counted_as_real_per_cm": ["30i"]}}, "mechanism": "associative: the centre takes a new group, and the bond breaks afterwards", "lowest_path_found": [{"point": "the reactants' complex", "molecules": "Si₃H₉NO₃ + H₃O⁺ + 3 H₂O", "free_energy_at_25_C_kJ_per_mol": {"ωB97M-V": 30.8, "PBE0-D3(BJ)": 23.0, "r²SCAN-D4": 24.0, "LC-ωPBE-D3(BJ)": 31.4, "CCSD(T)": 32.9, "ωB97M-V in C-PCM": 29.4}, "energy_without_thermal_terms_by_ωB97M-V_kJ_per_mol": -40.3, "centre": "Si2", "centre's_charge": 1.89, "centre's_neighbours": [{"atoms": "Si2–N5", "group": "N(Si)(Si), which leaves", "length_ang": 1.713, "bond_order": 0.76, "charge": -1.35, "hydrogen_bonds_accepted": 0}, {"atoms": "Si2–O1", "group": "OH", "length_ang": 1.62, "bond_order": 0.79, "charge": -0.91, "hydrogen_bonds_accepted": 0, "angle_from_the_leaving_atom": 106}, {"atoms": "Si2–O3", "group": "OH", "length_ang": 1.652, "bond_order": 0.71, "charge": -0.87, "hydrogen_bonds_accepted": 1, "angle_from_the_leaving_atom": 112}, {"atoms": "Si2–O4", "group": "OH", "length_ang": 1.648, "bond_order": 0.71, "charge": -0.88, "hydrogen_bonds_accepted": 1, "angle_from_the_leaving_atom": 113}]}, {"point": "saddle 1", "what": "Between the two ends of its descents, Si2–O11 forms.", "unstable_mode_per_cm": "100i", "that_mode_mostly_changes": ["Si2–O11"], "free_energy_at_25_C_kJ_per_mol": {"ωB97M-V": 67.5, "PBE0-D3(BJ)": 74.0, "r²SCAN-D4": 71.9, "LC-ωPBE-D3(BJ)": 74.6, "CCSD(T)": 71.6, "ωB97M-V in C-PCM": 56.0}, "energy_without_thermal_terms_by_ωB97M-V_kJ_per_mol": -10.2, "centre": "Si2", "centre's_charge": 1.86, "centre's_neighbours": [{"atoms": "Si2–N5", "group": "NH(Si)(Si), which leaves", "length_ang": 1.875, "bond_order": 0.51, "charge": -1.09, "hydrogen_bonds_accepted": 0}, {"atoms": "Si2–O1", "group": "OH", "length_ang": 1.635, "bond_order": 0.75, "charge": -0.89, "hydrogen_bonds_accepted": 0, "angle_from_the_leaving_atom": 95}, {"atoms": "Si2–O3", "group": "OH", "length_ang": 1.62, "bond_order": 0.78, "charge": -0.91, "hydrogen_bonds_accepted": 0, "angle_from_the_leaving_atom": 96}, {"atoms": "Si2–O4", "group": "OH", "length_ang": 1.619, "bond_order": 0.8, "charge": -0.92, "hydrogen_bonds_accepted": 0, "angle_from_the_leaving_atom": 97}, {"atoms": "Si2–O11", "group": "OH₂", "length_ang": 2.431, "bond_order": 0.18, "charge": -0.75, "hydrogen_bonds_accepted": 0, "angle_from_the_leaving_atom": 175}]}, {"point": "intermediate 1", "what": "an adduct", "molecules": "Si₃H₁₂NO₄⁺ + 3 H₂O", "free_energy_at_25_C_kJ_per_mol": {"ωB97M-V": 52.4, "PBE0-D3(BJ)": 58.6, "r²SCAN-D4": 54.6, "LC-ωPBE-D3(BJ)": 56.5, "CCSD(T)": 55.2, "ωB97M-V in C-PCM": 49.5}, "energy_without_thermal_terms_by_ωB97M-V_kJ_per_mol": -31.8, "centre": "Si2", "centre's_charge": 1.85, "centre's_neighbours": [{"atoms": "Si2–N5", "group": "NH(Si)(Si), which leaves", "length_ang": 1.969, "bond_order": 0.43, "charge": -1.09, "hydrogen_bonds_accepted": 0}, {"atoms": "Si2–O1", "group": "OH", "length_ang": 1.655, "bond_order": 0.71, "charge": -0.9, "hydrogen_bonds_accepted": 0, "angle_from_the_leaving_atom": 88}, {"atoms": "Si2–O3", "group": "OH", "length_ang": 1.643, "bond_order": 0.75, "charge": -0.91, "hydrogen_bonds_accepted": 0, "angle_from_the_leaving_atom": 89}, {"atoms": "Si2–O4", "group": "OH", "length_ang": 1.654, "bond_order": 0.73, "charge": -0.91, "hydrogen_bonds_accepted": 0, "angle_from_the_leaving_atom": 89}, {"atoms": "Si2–O9", "group": "OH₂", "length_ang": 1.888, "bond_order": 0.43, "charge": -0.71, "hydrogen_bonds_accepted": 0, "angle_from_the_leaving_atom": 177}]}, {"point": "saddle 2", "what": "Between the two ends of its descents, Si2–N5 breaks and H21 moves from O8 to O10.", "unstable_mode_per_cm": "211i", "that_mode_mostly_changes": ["Si2–N5"], "free_energy_at_25_C_kJ_per_mol": {"ωB97M-V": 57.2, "PBE0-D3(BJ)": 61.6, "r²SCAN-D4": 56.2, "LC-ωPBE-D3(BJ)": 61.8, "CCSD(T)": 63.2, "ωB97M-V in C-PCM": 53.1}, "energy_without_thermal_terms_by_ωB97M-V_kJ_per_mol": -8.8, "centre": "Si2", "centre's_charge": 1.9, "centre's_neighbours": [{"atoms": "Si2–N5", "group": "NH(Si)(Si), which leaves", "length_ang": 2.406, "bond_order": 0.21, "charge": -1.13, "hydrogen_bonds_accepted": 0}, {"atoms": "Si2–O1", "group": "OH", "length_ang": 1.637, "bond_order": 0.76, "charge": -0.9, "hydrogen_bonds_accepted": 0, "angle_from_the_leaving_atom": 87}, {"atoms": "Si2–O3", "group": "OH", "length_ang": 1.625, "bond_order": 0.77, "charge": -0.91, "hydrogen_bonds_accepted": 0, "angle_from_the_leaving_atom": 81}, {"atoms": "Si2–O4", "group": "OH", "length_ang": 1.643, "bond_order": 0.74, "charge": -0.89, "hydrogen_bonds_accepted": 0, "angle_from_the_leaving_atom": 81}, {"atoms": "Si2–O8", "group": "OH₂", "length_ang": 1.751, "bond_order": 0.53, "charge": -0.73, "hydrogen_bonds_accepted": 0, "angle_from_the_leaving_atom": 179}], "other_changing_bonds": [{"atoms": "O8–H21", "length_ang": 1.042, "bond_order": 0.61}, {"atoms": "O10–H21", "length_ang": 1.475, "bond_order": 0.21}], "other_imaginary_modes_counted_as_real_per_cm": ["53i"]}, {"point": "the products' complex", "molecules": "SiH₄O₄ + Si₂H₈N⁺ + 3 H₂O", "free_energy_at_25_C_kJ_per_mol": {"ωB97M-V": 3.5, "PBE0-D3(BJ)": 1.7, "r²SCAN-D4": 0.6, "LC-ωPBE-D3(BJ)": 6.3, "CCSD(T)": 4.4, "ωB97M-V in C-PCM": -4.9}, "energy_without_thermal_terms_by_ωB97M-V_kJ_per_mol": -67.3, "centre": "Si2", "centre's_charge": 1.94, "centre's_neighbours": [{"atoms": "Si2–N5", "group": "NH₂(Si)(Si), which leaves", "length_ang": 3.629, "bond_order": 0, "charge": -0.96, "hydrogen_bonds_accepted": 0}, {"atoms": "Si2–O1", "group": "OH", "length_ang": 1.627, "bond_order": 0.76, "charge": -0.93, "hydrogen_bonds_accepted": 0}, {"atoms": "Si2–O3", "group": "OH", "length_ang": 1.636, "bond_order": 0.76, "charge": -0.91, "hydrogen_bonds_accepted": 0}, {"atoms": "Si2–O4", "group": "OH", "length_ang": 1.654, "bond_order": 0.69, "charge": -0.89, "hydrogen_bonds_accepted": 1}, {"atoms": "Si2–O9", "group": "OH", "length_ang": 1.621, "bond_order": 0.79, "charge": -0.94, "hydrogen_bonds_accepted": 0}]}], "barrier": {"at_25_C_kJ_per_mol": {"ωB97M-V": 67.5, "PBE0-D3(BJ)": 74.0, "r²SCAN-D4": 71.9, "LC-ωPBE-D3(BJ)": 74.6, "CCSD(T)": 71.6, "ωB97M-V in C-PCM": 56.0}, "range_over_the_methods_kJ_per_mol": 18.6, "that_range_as_percent_of_ωB97M-V's_barrier": 28, "by_ωB97M-V_it_runs": "from the separate reactants to saddle 1", "its_parts_by_ωB97M-V_kJ_per_mol": {"energy_in_a_vacuum": -97.2, "the_continuum": 87.0, "zero_point_energy": 17.3, "thermal_enthalpy": -5.2, "minus_T_times_entropy": 65.6}, "the_same_rise_by_the_structures'_B3LYP-D4_kJ_per_mol": 74.0}, "rates": [{"celsius": 25, "barrier_by_ωB97M-V_kJ_per_mol": 67.5, "log10_of_the_rate_per_second_with_1_mol_per_L_of_etchant": {"ωB97M-V": 1.0, "PBE0-D3(BJ)": -0.2, "r²SCAN-D4": 0.2, "LC-ωPBE-D3(BJ)": -0.3, "CCSD(T)": 0.2, "ωB97M-V in C-PCM": 3.0}, "log10_of_the_dilute_rate_constant_from_the_separate_reactants_by_ωB97M-V_L_per_mol_s": 1.0}, {"celsius": 80, "barrier_by_ωB97M-V_kJ_per_mol": 79.0, "log10_of_the_rate_per_second_with_1_mol_per_L_of_etchant": {"ωB97M-V": 1.2, "PBE0-D3(BJ)": 0.2, "r²SCAN-D4": 0.5, "LC-ωPBE-D3(BJ)": 0.1, "CCSD(T)": 0.6, "ωB97M-V in C-PCM": 2.9}}, {"celsius": 160, "barrier_by_ωB97M-V_kJ_per_mol": 95.7, "log10_of_the_rate_per_second_with_1_mol_per_L_of_etchant": {"ωB97M-V": 1.4, "PBE0-D3(BJ)": 0.6, "r²SCAN-D4": 0.9, "LC-ωPBE-D3(BJ)": 0.6, "CCSD(T)": 0.9, "ωB97M-V in C-PCM": 2.8}}], "net_reaction": {"about": "That bond's reaction with the neutral reagent, between separate molecules in the continuum with no explicit water, each at 1 mol/L but for water, which is pure. Against eight measured equilibria, ωB97M-V's net reactions are 28 kJ/mol (109%) too favourable for the four in which HF replaces a borate's OH, and 6 (47%) off on average for the rest.", "smiles": "O + O[Si](O)(O)N([SiH3])[SiH3] >> O[Si](O)(O)O + [SiH3]N[SiH3]", "free_energy_at_25_C_kJ_per_mol": {"ωB97M-V": -39.7, "PBE0-D3(BJ)": -37.3, "r²SCAN-D4": -43.1, "LC-ωPBE-D3(BJ)": -34.2, "CCSD(T)": -39.4, "ωB97M-V in C-PCM": -42.1}, "energy_without_thermal_terms_by_ωB97M-V_kJ_per_mol": -20.1}, "other_saddles_or_held_points": {"about": "These are the structures' own B3LYP-D4 energies, with no thermal terms, above the reactants' complex. None is on the paths above.", "list": [{"between": ["the products' complex", "an adduct"], "is_a_saddle": true, "energy_kJ_per_mol": 43.4, "changing_bonds_ang": ["Si–N 2.33"]}, {"between": ["intermediate 1", "an adduct"], "is_a_saddle": true, "energy_kJ_per_mol": 46.8, "changing_bonds_ang": ["O–H 1.21", "O–H 1.22"]}]}, "starts_in_the_search": 10255, "series": ["Si–N(SiH₃)₂, with NH₂ or OH on the centre, in which what changes is the number of OH groups on the centre", "Si(OH)₃ bound to N, in which what changes is the group that leaves", "Si(OH)₃ bound to SiH₃ through a bridge, in which what changes is the bridge", "Si(OH)₃–N(SiH₃)₂ with each etchant"], "structures_ang": {"the separate cluster": ["O 1.370 1.654 0.759", "Si 0.498 1.068 -0.501", "O 1.405 0.837 -1.848", "O -0.605 2.141 -1.068", "N -0.192 -0.372 0.126", "Si 0.093 -0.876 1.779", "Si -1.209 -1.384 -0.876", "H 1.863 2.482 0.658", "H 2.133 0.199 -1.802", "H -1.312 2.427 -0.471", "H 1.529 -1.132 2.041", "H -0.408 0.120 2.756", "H -0.659 -2.144 1.958", "H -0.630 -2.744 -1.007", "H -2.565 -1.513 -0.288", "H -1.310 -0.761 -2.216"], "the reactants' complex": ["O -0.169 0.180 -1.425", "Si 0.473 -0.560 -0.135", "O -0.656 -1.116 0.936", "O 1.313 0.565 0.729", "N 1.454 -1.823 -0.748", "Si 1.456 -2.203 -2.459", "Si 2.464 -2.778 0.315", "O -2.524 1.554 -1.299", "O -1.958 2.638 1.031", "O -2.020 0.614 2.574", "O 0.521 3.190 0.835", "H -1.023 0.675 -1.379", "H -1.170 -1.906 0.706", "H 1.691 0.323 1.589", "H 1.994 -1.089 -3.274", "H 2.342 -3.385 -2.615", "H 0.099 -2.550 -2.944", "H 2.032 -4.197 0.333", "H 3.882 -2.727 -0.118", "H 2.344 -2.211 1.680", "H -2.663 2.180 -2.029", "H -3.309 0.981 -1.296", "H -0.964 2.912 0.937", "H -1.987 1.845 1.696", "H -2.236 2.266 0.136", "H -1.516 -0.068 2.068", "H -1.528 0.745 3.400", "H 0.909 2.287 0.743", "H 0.748 3.658 0.015"], "saddle 1": ["O 1.596 -0.222 -2.017", "Si 0.808 -0.288 -0.587", "O -0.752 -0.729 -0.576", "O 1.407 0.548 0.663", "N 1.483 -1.969 -0.102", "Si 0.514 -2.763 1.245", "Si 1.732 -3.116 -1.520", "O -2.587 1.211 -0.625", "O -2.290 2.531 1.779", "O 0.356 2.968 1.118", "O -0.003 1.855 -1.399", "H 1.419 0.556 -2.568", "H -1.491 -0.065 -0.584", "H 1.063 1.449 0.899", "H 0.022 -1.713 2.151", "H 1.464 -3.670 1.919", "H -0.566 -3.512 0.578", "H 1.805 -4.461 -0.910", "H 0.547 -2.992 -2.384", "H 3.000 -2.754 -2.173", "H -3.502 1.069 -0.910", "H 2.423 -1.787 0.285", "H -2.625 1.677 0.244", "H -2.849 3.310 1.931", "H -2.422 1.973 2.562", "H -0.567 2.903 1.459", "H 0.801 3.654 1.638", "H 0.197 2.523 -0.711", "H -0.982 1.815 -1.405"], "intermediate 1": ["O 1.778 -0.245 -0.237", "Si 0.363 0.614 -0.203", "O -1.064 -0.164 -0.442", "O 0.362 2.262 -0.080", "N 0.530 0.811 -2.155", "Si 2.216 1.222 -2.691", "Si -0.187 -0.590 -3.067", "O -2.349 -1.324 1.688", "O 0.294 0.454 1.677", "O 0.204 -2.042 2.578", "O -1.981 1.218 2.669", "H 2.222 -0.449 0.599", "H -1.550 -0.585 0.307", "H 0.415 2.649 0.806", "H 2.876 2.059 -1.675", "H 2.069 1.969 -3.960", "H 2.922 -0.051 -2.929", "H 0.207 -1.842 -2.400", "H -1.642 -0.401 -3.184", "H 0.430 -0.536 -4.415", "H -1.589 -1.798 2.090", "H -0.060 1.627 -2.374", "H -3.049 -1.982 1.561", "H -0.533 0.847 2.118", "H 0.357 -0.480 2.037", "H 0.447 -2.190 3.507", "H 0.708 -2.701 2.072", "H -2.018 1.311 3.633", "H -2.377 0.338 2.471"], "saddle 2": ["O 0.840 -0.930 -1.592", "Si 0.337 0.137 -0.457", "O -0.487 -0.354 0.855", "O 1.191 1.535 -0.332", "N 2.172 -0.639 0.891", "Si 1.706 -2.182 1.638", "Si 2.672 0.661 1.998", "O -1.016 0.687 -1.423", "O -0.944 0.941 -3.964", "O -3.171 1.571 -0.477", "O -3.191 -0.723 1.005", "H 1.736 -1.291 -1.579", "H -1.462 -0.508 0.834", "H 0.775 2.333 -0.692", "H 0.874 -2.978 0.713", "H 2.934 -2.952 1.958", "H 0.990 -1.879 2.895", "H 1.479 1.327 2.555", "H 3.560 1.600 1.285", "H 3.428 0.058 3.128", "H -1.886 1.109 -1.036", "H -0.965 0.780 -2.443", "H 2.929 -0.787 0.212", "H -0.820 0.087 -4.411", "H -0.191 1.484 -4.250", "H -3.067 2.368 0.067", "H -3.360 0.836 0.155", "H -3.495 -0.799 1.923", "H -3.569 -1.490 0.545"], "the products' complex": ["O -0.773 1.615 0.718", "Si -1.271 1.832 -0.815", "O -1.824 3.346 -1.094", "O 0.120 1.527 -1.657", "N 1.552 -0.336 -0.108", "Si 2.176 0.670 1.292", "Si 2.725 -1.398 -1.014", "O -1.880 -1.703 -1.578", "O -2.496 0.874 -1.272", "O -0.552 -1.898 0.813", "O -2.019 -0.155 2.346", "H -1.281 1.030 1.332", "H -1.293 4.101 -0.800", "H 0.127 1.602 -2.623", "H 2.231 2.066 0.831", "H 1.282 0.442 2.438", "H 3.532 0.140 1.558", "H 3.819 -0.515 -1.464", "H 1.966 -1.980 -2.137", "H 3.184 -2.413 -0.049", "H 1.084 0.312 -0.788", "H -1.236 -1.825 -2.293", "H -2.295 -0.095 -1.414", "H -1.833 -0.070 3.295", "H -1.380 -1.884 -0.747", "H -1.092 -1.371 1.450", "H 0.764 -0.948 0.252", "H -2.985 -0.226 2.277", "H -0.354 -2.740 1.251"]}, "run_times": ["search by a learned potential (OrbMol-v2) plus a model of solvation (29 atoms): 1,203 s on 32 vCPUs (AMD EPYC).", "convergence of saddles, with the descents to their ends, by B3LYP-D4 in C-PCM water, in PySCF, 4 runs (29 atoms): 555 to 742 s each on 8 vCPUs (AMD EPYC, Intel Xeon).", "relaxation of the lowest candidates by B3LYP-D4 in C-PCM water, in PySCF, 3 runs (29 atoms): 377 to 518 s each on 8 vCPUs (AMD EPYC, Intel Xeon).", "vibrations by B3LYP-D4 in C-PCM water, in PySCF, 5 runs (29 atoms): 493 to 663 s each on 32 vCPUs (AMD EPYC, Intel Xeon).", "search by a learned potential (OrbMol-v2) plus a model of solvation, 2 runs (13 to 16 atoms): 198 to 310 s each on 16 vCPUs (AMD EPYC).", "relaxation of the lowest candidates by B3LYP-D4 in C-PCM water, in PySCF, 5 runs (3 to 16 atoms): 17 to 279 s each on 4 vCPUs (AMD EPYC, Intel Xeon).", "vibrations by B3LYP-D4 in C-PCM water, in PySCF (16 atoms): 222 s on 16 vCPUs (Intel Xeon).", "vibrations by B3LYP-D4 in C-PCM water, in PySCF, 4 runs (3 to 13 atoms): 7 to 149 s each on 4 vCPUs (AMD EPYC, Intel Xeon).", "search by a learned potential (OrbMol-v2) plus a model of solvation, 3 runs (3 to 10 atoms): 10 to 208 s each on 4 vCPUs (AMD EPYC).", "def2-TZVPD single points in PySCF, in four functionals in SMD water, and in ωB97M-V also in C-PCM and a vacuum, 10 runs (3 to 29 atoms): 18 to 1,192 s each on 4 vCPUs (AMD EPYC, Intel Xeon)."]}